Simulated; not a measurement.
{"molecule": "NbOCl3", "what": "The cross section and rate for the ionisation of trichlorooxoniobium by electrons, with its polarisability, in the gas", "formula": "Cl3NbO", "about": "Each species is calculated as one molecule in vacuum, in its lowest form found. Molecules are chosen to fill series, and some have never been made.", "series": ["The ions of MOCl3, in the gas", "The ions of Nb(O)X3, in the gas", "The ions of NbOClₙ, in the gas"], "method": {"structure": "The lowest form found of the neutral, a singlet, from starts that the learned potential OrbMol-v2 proposed. It was relaxed in ωB97X-D3(BJ), in PySCF.", "cross_section": "The binary-encounter-Bethe (BEB) model of Kim and Rudd (Phys. Rev. A 50, 3954), a formula with no fitted constant, on the binding and kinetic energies of Hartree–Fock orbitals from PySCF 2.15.1. Those are in def2-TZVP. The level with the largest share (83%) of the orbital that ωB97X-D3(BJ)'s ion lacks is moved to ωB97M-V's vertical ionisation energy, as is any that lies above that, and the others keep Hartree–Fock's energies, which are often too deep. The rates depend strongly on those levels, so they're rougher than the peak. It's the total over all the ions that a collision gives, but leaves out excitation followed by autoionisation. Orbitals of like energies are listed together. Atoms beyond Ne have that basis uncontracted, and SBKJC core potentials, after Huo and Kim (Chem. Phys. Lett. 319, 576). Ionisation from those cores is left out.", "on_G₀W₀'s_levels": "The same sum, on ωB97X-D3(BJ)'s orbitals in that basis, with their binding energies from PySCF's G₀W₀ (density-fitted, by analytic continuation), and with no level moved. Each estimates a band of the photoelectron spectrum, without spin–orbit coupling, though beyond about 20 eV a real band often breaks up into satellites. Levels that DFT puts deeper than 40 eV only keep DFT's energies, and are marked so. A level's make-up is Löwdin's, in the free atoms' orbitals.", "dipole_and_polarisability": "ωB97M-V without its VV10 term, in PySCF, with all electrons in x2c-TZVPPall and diffuse functions. The polarisability is the electronic part alone, from the dipole in small static fields."}, "checks_against_measurements": ["On 1 measured peak cross section of a transition metal's compound, BEB on Hartree–Fock's levels is off by 0.30 Å² (2.0%), but that is too few to judge. BEB on G₀W₀'s levels is off by 9.7%.", "The rates, and the cross sections away from the peak, aren't checked.", "On 23 measured first photoelectron bands of transition metals' compounds (mostly closed shells), G₀W₀ is off by a mean of 0.25 eV (2.6%) and at most 0.7 eV, which passes the limit of 5% that was set beforehand. Their deeper levels aren't checked.", "On 16 measured polarisabilities (of hydrides, halides, three metallocenes and OsO4), ωB97M-V is off by a mean of 0.31 Å³ (3.6%), which passes the limit of 6% that was set beforehand, as do its trends. It had no case like this one, so this counts as unchecked."], "vertical_ionisation_energy_eV": {"ωB97M-V": 12.13, "PBE0-D3(BJ)": 11.72, "r²SCAN-D4": 11.41, "B2GP-PLYP-D3(BJ)": 12.36, "CCSD(T)": 12.14}, "Hartree–Fock_orbitals_[binding_eV,kinetic_eV,electrons]": [[13.1, 23.9, 2], [13.3, 30.0, 4, "moved to the ionisation energy"], [13.7, 29.2, 2], [14.0, 26.4, 4], [15.1, 28.8, 6], [16.1, 43.0, 4], [16.3, 55.2, 2], [30.1, 16.2, 6], [34.0, 82.5, 2], [50.1, 45.5, 4], [51.3, 45.4, 2], [79.8, 31.0, 2], [561.1, 794.6, 2]], "BEB_cross_section_Å²": {"15 eV": 0.854, "20 eV": 4.05, "30 eV": 8.46, "50 eV": 12.2, "70 eV": 13.2, "100 eV": 13.0, "200 eV": 10.5, "500 eV": 6.24, "1000 eV": 3.8}, "its_peak": {"eV": 78, "Å²": 13.3}, "BEB_rate_coefficient_for_Maxwellian_electrons_m³_per_s": {"kT = 2 eV": {"value": 1.3e-16, "with_the_methods'_highest_and_lowest_ionisation_energies": [1.2e-16, 1.6e-16]}, "kT = 3 eV": {"value": 1.5e-15, "with_the_methods'_highest_and_lowest_ionisation_energies": [1.5e-15, 1.8e-15]}, "kT = 5 eV": {"value": 1.3e-14, "with_the_methods'_highest_and_lowest_ionisation_energies": [1.3e-14, 1.4e-14]}, "kT = 10 eV": {"value": 8.1e-14, "with_the_methods'_highest_and_lowest_ionisation_energies": [8e-14, 8.5e-14]}}, "on_G₀W₀'s_levels": {"G₀W₀_levels_[binding_eV,kinetic_eV,electrons,make-up]": [[12.3, 24.2, 2, "100% Cl 3p"], [12.3, 32.4, 4, "81% Cl 3p"], [12.6, 34.1, 2, "77% Cl 3p, 20% O 2p"], [12.9, 27.6, 4, "85% Cl 3p"], [13.9, 28.8, 4, "67% Cl 3p, 24% Nb 4d"], [13.9, 32.5, 2, "73% Cl 3p"], [14.4, 47.8, 2, "35% O 2p, 32% Cl 3p"], [14.5, 42.8, 4, "39% O 2p, 31% Nb 4d"], [25.2, 16.4, 6, "90% Cl 3s"], [28.2, 84.1, 2, "79% O 2s"], [44.8, 45.2, 6, "95% Nb 4p", "DFT's"], [69.8, 31.1, 2, "96% Nb 4s", "DFT's"], [524.4, 793.8, 2, "100% O 1s", "DFT's"]], "BEB_cross_section_Å²": {"15 eV": 1.48, "20 eV": 5.23, "30 eV": 10.2, "50 eV": 14.2, "70 eV": 15.2, "100 eV": 14.8, "200 eV": 11.8, "500 eV": 6.95, "1000 eV": 4.22}, "its_peak": {"eV": 76, "Å²": 15.2}, "BEB_rate_coefficient_for_Maxwellian_electrons_m³_per_s": {"kT = 2 eV": 1.9e-16, "kT = 3 eV": 2.1e-15, "kT = 5 eV": 1.7e-14, "kT = 10 eV": 9.9e-14}, "agreement": "Its first level, at 12.26 eV, is 1% above ωB97M-V's vertical ionisation energy without its spin–orbit shift. Its peak is 14% above that on Hartree–Fock's levels, and its rate at kT = 3 eV is 38% above theirs."}, "in_ωB97M-V": {"dipole_moment_D": 1.01, "mean_polarisability_Å³": 12.5}, "atoms_in_ωB97X-D3(BJ)_Å": "Nb 0.000 0.000 0.000; O 1.215 -0.922 -0.678; Cl 0.758 2.133 0.174; Cl -0.473 -0.862 2.046; Cl -1.810 -0.113 -1.366", "run_times": ["ωB97X-D3(BJ) relaxations of a neutral species, with its vibrations, and its single points in four functionals and with spin–orbit coupling, and its ions at that structure, its Hartree–Fock orbitals and its dipole in small fields, in PySCF (5 atoms): 904 s on 4 vCPUs (AMD EPYC).", "ωB97X-D3(BJ) single points of a neutral and its cation, with the neutral's Hartree–Fock orbitals and G0W0 levels, in PySCF (5 atoms): 135 s on 4 vCPUs (AMD EPYC)."]}